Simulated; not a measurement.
{"title": "H* + H* → H₂(g), at neighbouring atoms of two dimers in one row (Si–H and Ge–H) on Si(001)-2×1", "sort": "recombinative desorption", "process": "epitaxy on Si from the vapour, or its doping, pretreatment or contamination", "equation": "H* + H* → H₂(g)", "surface": "Si(001)-2×1: rows of dimers, eight to a cell. It is clean but for the reacting site. The site is neighbouring atoms of two dimers in one row (Si and Ge), which each bear H. In the equation, * marks a group on the surface.", "series": [{"series": "recombinative desorption, as the site's atoms change (reaction: H* + H* → H₂(g); crystal: Si; face: (001)-2×1; cover of the other sites: none; site: neighbouring atoms of two dimers in one row)", "what_changes": "the site's atoms", "here": "at neighbouring atoms of two dimers in one row (Si–H and Ge–H)"}, {"series": "recombinative desorption, as the site changes (reaction: H* + H* → H₂(g); crystal: Si; face: (001)-2×1; cover of the other sites: none; site's atoms: Si and Ge)", "what_changes": "the site", "here": "at neighbouring atoms of two dimers in one row (Si–H and Ge–H)"}, {"series": "recombinative desorption, as the reaction changes (crystal: Si; face: (001)-2×1; cover of the other sites: none; site: neighbouring atoms of two dimers in one row; site's atoms: Si and Ge)", "what_changes": "the reaction", "here": "H* + H* → H₂(g), at neighbouring atoms of two dimers in one row (Si–H and Ge–H)"}, {"series": "recombinative desorption, as the crystal changes (reaction: H* + H* → H₂(g); face: (001)-2×1; cover of the other sites: none; strain: that of growth on Si; at neighbouring atoms of two dimers in one row (Si–H and Ge–H))", "what_changes": "the crystal", "here": "Si"}, {"series": "recombinative desorption, as the cover of the other sites changes (reaction: H* + H* → H₂(g); crystal: Si; face: (001)-2×1; at neighbouring atoms of two dimers in one row (Si–H and Ge–H))", "what_changes": "the cover of the other sites", "here": "none"}], "method": {"slab": "The slab has 7 atomic layers, and was built at the bulk's r²SCAN+rVV10 lattice constants. Its lowest two layers are held, as is the underside's ending of H. The top's reconstruction and cover were chosen, and weren't tested against others. For this record DFT relaxed all but the 64 held atoms of the slab's 146 (GeSi₁₁₁H₃₄), in a periodic cell of 15.37 by 15.37 Å at 90° (2.36 nm²) that is 22.5 Å high.", "dft": "Plane-wave PAW DFT in our DFT code, with a cutoff of 510 eV (around which the plane waves fade out), the single k-point (0.25, 0.25), Gaussian smearing of 0.02 eV and a dipole correction. Each gas is one molecule in a box, at the same cutoff. Structures were converged on r²SCAN+rVV10's own forces, to 0.03 eV/Å unless a doubt says otherwise, by our optimiser, in which a learned potential only chooses the next point. Each energy is then a single point with a search for lower electronic states, magnetic ones included. The values in HSE06-D3(BJ), rev-vdW-DF2 and RPBE are such single points on r²SCAN+rVV10's structures, and not those methods' own minima or saddles. RPBE has no dispersion term, so can put a state that dispersion binds, as it does a large adsorbed molecule, far too high.", "search": "Paths were searched with the potential PET-MAD (PET-MAD-S 1.6, learned from r²SCAN without spin), with D3(BJ) added. From 1 choice of reacting atoms it relaxed 96 poses with the bonds half made, tried to climb from 2 of them to saddles, and drove the bonds from 10 other starts, and found 12 paths, repeats included. 2 of the lowest paths were then tried in DFT. The record gives one that runs downhill from the gas if there is one, and otherwise the lowest, preferring those without side reactions. Each saddle has a negative curvature in DFT, and was followed down on both sides. A lower path, or another reaction altogether, may exist.", "zero_point_terms": "They are harmonic, from the vibrations of 9 atoms at and around the reacting bonds, with all the others held. Each is for r²SCAN+rVV10's own states, and needn't suit a method whose value is between others."}, "known_errors": ["This sort of step missed our check against measurements. Against 6 measured barriers to the desorption of H₂ from Si, Ge and diamond, and of HCl and HBr from Ge, with zero-point terms added and the lowest of our mechanisms for each, r²SCAN+rVV10 was off by 0.33 eV on average (15% of their mean size), and too high in 4. On the same structures the error was 0.34 eV (15%) in HSE06-D3(BJ), 0.43 eV (19%) in rev-vdW-DF2, 0.49 eV (21%) in RPBE. Of 8 differences over 0.3 eV between those cases, r²SCAN+rVV10 had the right sign in 8, and was off by 0.63 eV (39%) on average. Most of the references rest on desorption peaks with an assumed prefactor, and are uncertain by about 15%. The largest misses, on diamond, are each for one mechanism. ", "In 94 random steps of this kind, a second search with two to four times the tries found a path more than 0.1 eV lower, or one with no barrier, in 6, where barriers averaged 1.0 eV. Six slower ones hadn't ended, and neither search can find a mechanism that wasn't among its routes.", "On our structures, mostly of non-metals, VASP's single points repeated 133 of r²SCAN+rVV10's barriers to 0.008 eV on average (1% of their mean size), and 159 reaction energies to 0.012 eV (1%). A finer k-mesh moved such values by under 0.01 eV on average (under 1%), and by 0.17 eV at most.", "Energies are electronic ones, extrapolated to no smearing, with no zero-point, thermal or entropy terms and no spin–orbit coupling. They hold for this slab and coverage, and the slab's size wasn't varied for this case."], "reacting_bonds": {"site_and_mechanism": "the two groups join and leave", "bonds_to_form": ["H145–H146"], "bonds_to_break": ["Si11–H145", "Ge15–H146"]}, "outcome": "One saddle was found on the path.", "values": [{"quantity": "barrier", "definition": "The energy of the saddle less that of the surface before the step.", "eV": {"r²SCAN+rVV10": 1.91, "HSE06-D3(BJ)": 1.92, "rev-vdW-DF2": 1.64, "RPBE": 1.69}, "agreement": "The slab's 3 methods with dispersion span 0.28 eV, or 15% of r²SCAN+rVV10's value.", "zero_point_term_to_add_eV": {"r²SCAN+rVV10": -0.08}}, {"quantity": "reverse barrier", "definition": "The energy of the saddle less that of the path's end.", "eV": {"r²SCAN+rVV10": 0.46, "HSE06-D3(BJ)": 0.59, "rev-vdW-DF2": 0.71, "RPBE": 0.82}, "agreement": "The slab's 3 methods with dispersion span 0.25 eV, or 54% of r²SCAN+rVV10's value.", "zero_point_term_to_add_eV": {"r²SCAN+rVV10": 0.03}}, {"quantity": "reaction energy", "definition": "The energy of the products apart less that of the surface before the step. It's negative where the step releases energy. The surface after is the lowest of 3 relaxed forms.", "eV": {"r²SCAN+rVV10": 1.52, "HSE06-D3(BJ)": 1.43, "rev-vdW-DF2": 1.0, "RPBE": 0.86}, "agreement": "The slab's 3 methods with dispersion agree on the sign, and span 0.52 eV, or 34% of r²SCAN+rVV10's value. RPBE, without dispersion, has the same sign as r²SCAN+rVV10.", "zero_point_term_to_add_eV": {"r²SCAN+rVV10": -0.15}}, {"quantity": "reaction energy before anything leaves", "definition": "The energy of the path's end less that of the surface before the step.", "eV": {"r²SCAN+rVV10": 1.46, "HSE06-D3(BJ)": 1.33, "rev-vdW-DF2": 0.94, "RPBE": 0.88}, "agreement": "The slab's 3 methods with dispersion agree on the sign, and span 0.52 eV, or 36% of r²SCAN+rVV10's value. RPBE, without dispersion, has the same sign as r²SCAN+rVV10.", "zero_point_term_to_add_eV": {"r²SCAN+rVV10": -0.11}}, {"quantity": "desorption energy of what leaves", "definition": "The energy of the products apart less that of the path's end. It includes the surface's relaxation afterwards, and no barrier to it was searched for.", "eV": {"r²SCAN+rVV10": 0.06, "HSE06-D3(BJ)": 0.1, "rev-vdW-DF2": 0.07, "RPBE": -0.02}, "agreement": "The slab's 3 methods with dispersion agree on the sign, and span 0.04 eV.", "zero_point_term_to_add_eV": {"r²SCAN+rVV10": -0.04}}], "rate_constants": {"about": "log₁₀ of rates in s⁻¹ over one saddle at one site, by harmonic transition-state theory. Each takes its method's energies, and r²SCAN+rVV10's quantum vibrations of the atoms that the zero-point terms cover, with those under 50 cm⁻¹ raised to that. The spread is that of the methods with dispersion. It isn't the whole error, since tunnelling, other paths, anharmonic motion and the other atoms' entropy are left out. None is given where a barrier is too low for the theory, or from a molecule that the method binds by under 3kT. They haven't been checked against measurements, and aren't rates of growth or etching.", "tables": [{"of": "From the surface before the step over the saddle.", "rates": [{"celsius": 400, "log10_per_second": {"r²SCAN+rVV10": -0.5, "HSE06-D3(BJ)": -0.6, "rev-vdW-DF2": 1.5, "RPBE": 1.1}, "spread_in_decades": 2.1}, {"celsius": 600, "log10_per_second": {"r²SCAN+rVV10": 2.7, "HSE06-D3(BJ)": 2.7, "rev-vdW-DF2": 4.2, "RPBE": 4.0}, "spread_in_decades": 1.5}, {"celsius": 800, "log10_per_second": {"r²SCAN+rVV10": 4.7, "HSE06-D3(BJ)": 4.7, "rev-vdW-DF2": 6.0, "RPBE": 5.7}, "spread_in_decades": 1.3}, {"celsius": 1000, "log10_per_second": {"r²SCAN+rVV10": 6.1, "HSE06-D3(BJ)": 6.1, "rev-vdW-DF2": 7.2, "RPBE": 7.0}, "spread_in_decades": 1.1}]}]}, "notes": ["The path was built on another form of the surface, to which the potential relaxed it. In DFT that lies 0.19 eV below the prepared one, whose place it takes as the reference.", "HSE06-D3(BJ)'s values are less sure, since the program warned of the surface before the step, the saddle, the path's end and the surface after the step (dispersion reference change)."], "states": {"about": "All of these are r²SCAN+rVV10's, unless a key names another method. An atom's number is its place in the cell, and a bonded neighbour is any atom within about 1.3 times the sum of the covalent radii, which at a saddle can be a mere contact. Energies count from the surface before the step, with any arriving gas far away. An imaginary wavenumber is from DFT's curvature along a direction that the optimiser's model gave, so its size is a lower limit. Stiff vibrations are the harmonic ones above 1300 cm⁻¹, of the atoms around the reacting bonds alone. Bader's charges are left out where their basins were doubtful, and on a slab with covalent bonds between like atoms, where their signs can mislead. Löwdin's are on another scale, and are too positive by the electrons that their orbitals miss, as their mean shows. Atoms' moments are Hirshfeld's. A slab's gap and edges are those of the whole thin slab at its k-points, surface states and underside included, so they aren't the material's own. Those points omit Γ, so they can overstate even the slab's gap, and serve only to compare states. Where a molecule has no bound empty level, its LUMO is a state of its box. The dipole is the whole cell's, and is positive where its positive end is on top.", "in_order": [{"state": "the surface before the step", "is": "a minimum", "energy_eV": 0.0, "lengths_Å": {"H145–H146": 3.89, "Si11–H145": 1.49, "Ge15–H146": 1.53}, "stiff_vibrations_per_cm": [2074, 2164], "bonded_neighbours_Å": {"Si11": "H145 1.49, Si27 2.35, Si23 2.35, Si12 2.40", "Ge15": "H146 1.53, Si31 2.40, Si27 2.40, Si16 2.44", "H145": "Si11 1.49", "H146": "Ge15 1.53"}, "loewdin_charges_e": {"Si11": 0.17, "Ge15": 0.05, "H145": -0.04, "H146": -0.01, "mean of all atoms": 0.04}, "moments_muB": {"cell": 0.0, "Si16": 0.57, "Si12": -0.56}, "gap_eV": {"r²SCAN+rVV10": 0.58, "HSE06-D3(BJ)": 0.94}, "band_edges_from_the_vacuum_eV": {"r²SCAN+rVV10": {"highest_filled": -5.22, "lowest_empty": -4.63}, "HSE06-D3(BJ)": {"highest_filled": -5.37, "lowest_empty": -4.42}}, "dipole_e_Å": -0.21}, {"state": "the path's start", "is": "a minimum", "energy_eV": 0.0, "lengths_Å": {"H145–H146": 3.89, "Si11–H145": 1.49, "Ge15–H146": 1.53}}, {"state": "the saddle", "is": "a saddle", "energy_eV": 1.91, "lengths_Å": {"H145–H146": 0.86, "Si11–H145": 2.03, "Ge15–H146": 2.1}, "angles_deg": {"Si11–H145–H146": 133, "Ge15–H146–H145": 133}, "imaginary_wavenumber_per_cm": 133, "stiff_vibrations_per_cm": [2452], "bonded_neighbours_Å": {"Si11": "Si27 2.31, Si23 2.36, Si12 2.37", "Ge15": "Si27 2.39, Si31 2.45, Si16 2.46", "H145": "H146 0.86", "H146": "H145 0.86"}, "loewdin_charges_e": {"Si11": 0.11, "Ge15": -0.07, "H145": 0.0, "H146": 0.04, "mean of all atoms": 0.04}, "moments_muB": {"cell": 0.0, "Si16": -0.56, "Si12": 0.53}, "gap_eV": {"r²SCAN+rVV10": 0.52, "HSE06-D3(BJ)": 0.85}, "dipole_e_Å": -0.21}, {"state": "the path's end", "is": "a minimum", "energy_eV": 1.46, "lengths_Å": {"H145–H146": 0.74, "Si11–H145": 3.12, "Ge15–H146": 4.01}, "stiff_vibrations_per_cm": [4373], "bonded_neighbours_Å": {"Si11": "Si27 2.32, Si23 2.33, Si12 2.35", "Ge15": "Si16 2.45, Si27 2.47, Si31 2.47", "H145": "H146 0.74", "H146": "H145 0.74"}, "loewdin_charges_e": {"Si11": 0.25, "Ge15": -0.16, "H145": 0.05, "H146": 0.04, "mean of all atoms": 0.04}, "gap_eV": {"r²SCAN+rVV10": 0.6, "HSE06-D3(BJ)": 0.98}, "dipole_e_Å": -0.28}, {"state": "the surface after the step", "is": "a minimum", "bonded_neighbours_Å": {"Si11": "Si27 2.32, Si23 2.33, Si12 2.34", "Ge15": "Si16 2.45, Si31 2.47, Si27 2.47"}, "loewdin_charges_e": {"Si11": 0.24, "Ge15": -0.16, "mean of all atoms": 0.04}, "gap_eV": {"r²SCAN+rVV10": 0.59, "HSE06-D3(BJ)": 0.97}, "band_edges_from_the_vacuum_eV": {"r²SCAN+rVV10": {"highest_filled": -5.33, "lowest_empty": -4.74}, "HSE06-D3(BJ)": {"highest_filled": -5.49, "lowest_empty": -4.53}}, "dipole_e_Å": -0.3}, {"state": "the leaving gas", "is": "a molecule of H₂", "lengths_Å": {"H145–H146": 0.74}, "stiff_vibrations_per_cm": [4429], "bonded_neighbours_Å": {"H145": "H146 0.74", "H146": "H145 0.74"}, "loewdin_charges_e": {"H145": 0.04, "H146": 0.04, "mean of all atoms": 0.04}, "homo_lumo_gap_eV": {"r²SCAN+rVV10": 10.91, "HSE06-D3(BJ)": 11.49}}]}, "structures": {"about": "Positions in Å of the reacting groups and the atoms that hold them, with the vacuum along +z. The slab is periodic in its plane, so two bonded atoms may be printed a cell apart. The minima and saddles are r²SCAN+rVV10's.", "the path's start": "Si11 8.36 7.66 14.99; Si12 10.76 7.69 14.94; Ge15 8.43 11.53 15.03; Si16 10.86 11.56 14.94; Si23 7.80 5.70 13.80; Si27 7.78 9.59 13.78; Si31 7.78 13.45 13.75; H145 7.86 7.68 16.39; H146 7.87 11.56 16.46", "the saddle": "Si11 8.41 7.76 14.83; Si12 10.79 7.72 14.91; Ge15 8.38 11.40 15.12; Si16 10.83 11.54 14.92; Si23 7.78 5.69 13.86; Si27 7.78 9.63 13.63; Si31 7.76 13.39 13.84; H145 8.10 8.98 16.42; H146 8.09 9.83 16.50", "the path's end": "Si11 8.68 7.69 14.52; Si12 10.90 7.69 15.26; Ge15 8.27 11.53 15.41; Si16 10.57 11.53 14.56; Si23 7.79 5.66 13.80; Si27 7.78 9.71 13.81; Si31 7.78 13.35 13.81; H145 7.17 7.35 17.23; H146 7.12 8.08 17.12"}, "run_times": ["relaxations with the learned potential PET-MAD and D3(BJ) (146 atoms): 55 s on 8 vCPUs (Intel Xeon).", "r²SCAN+rVV10 relaxation in our DFT code, with the learned potential PET-MAD choosing the steps, 8 runs (144 to 146 atoms): 45 to 260 s each on 16 vCPUs (AMD EPYC).", "r²SCAN+rVV10 single point in our DFT code, with a search for lower electronic states, 11 runs (144 to 146 atoms): 121 to 410 s each on 16 vCPUs (AMD EPYC).", "search for the step's paths with the learned potential PET-MAD and D3(BJ) (146 atoms): 723 s on 16 vCPUs (AMD EPYC).", "r²SCAN+rVV10 search for saddles and their ends in our DFT code, with the learned potential PET-MAD choosing the steps (146 atoms): 1,772 s on 16 vCPUs (AMD EPYC).", "r²SCAN+rVV10 relaxation of a molecule in our DFT code, with the learned potential PET-MAD choosing the steps (2 atoms): 25 s on 8 vCPUs (Intel Xeon).", "r²SCAN+rVV10 single point of a molecule in our DFT code, with a search for lower electronic states (2 atoms): 18 s on 8 vCPUs (AMD EPYC).", "rev-vdW-DF2 single point of a molecule in our DFT code, with a search for lower electronic states (2 atoms): 12 s on 8 vCPUs (AMD EPYC).", "RPBE single point of a molecule in our DFT code, with a search for lower electronic states (2 atoms): 8 s on 8 vCPUs (AMD EPYC).", "HSE06-D3(BJ) single point of a molecule in our DFT code, with a search for lower electronic states (2 atoms): 12 s on 8 vCPUs (AMD EPYC).", "rev-vdW-DF2 single point in our DFT code, with a search for lower electronic states (146 atoms): 93 s on 16 vCPUs (AMD EPYC).", "RPBE single point in our DFT code, with a search for lower electronic states (146 atoms): 87 s on 16 vCPUs (AMD EPYC).", "HSE06-D3(BJ) single point in our DFT code, with a search for lower electronic states (146 atoms): 26 s on one H200.", "rev-vdW-DF2 single points on 3 structures in our DFT code, with a search for lower electronic states (146 atoms): 260 s on 16 vCPUs (AMD EPYC).", "RPBE single points on 3 structures in our DFT code, with a search for lower electronic states (146 atoms): 202 s on 16 vCPUs (AMD EPYC).", "HSE06-D3(BJ) single points on 3 structures in our DFT code, with a search for lower electronic states (146 atoms): 52 s on one H200.", "r²SCAN+rVV10 force constants by finite differences in our DFT code, 4 runs (144 to 146 atoms): 332 to 2,291 s each on 16 vCPUs (AMD EPYC).", "r²SCAN+rVV10 force constants by finite differences in our DFT code (2 atoms): 32 s on 8 vCPUs (AMD EPYC)."]}